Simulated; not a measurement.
{"formula": "YNi3Al2", "space_group": "P6/mmm", "property": "electric field gradients and quadrupole couplings", "method": {"name": "r²SCAN", "program": "our DFT code", "known_error": "In our tests on 74 crystals, 83 quadrupole couplings of various elements lay typically 10% from the measured ones, and within 25% four times in five, though small ones can be far off."}, "notes": ["The gradients are for atoms at rest. Vzz is the tensor's principal value of largest size. A coupling is the size of eQVzz/h, for the isotope's tabulated quadrupole moment Q (Stone, IAEA, INDC(NDS)-0833, 2021). A site's number counts its element's sites in the structure's order."], "caution": "Some of these results are doubtful; see the notes after them.", "values": {"sites": {"Y1": {"Vzz_1e21_V_per_m2": 11.9, "asymmetry": 0.0}, "Y2": {"Vzz_1e21_V_per_m2": -0.84, "asymmetry": 0.0}, "Ni1": {"Vzz_1e21_V_per_m2": 1.48, "asymmetry": 0.21, "isotope": "61Ni", "quadrupole_coupling_size_MHz": 5.79, "highest_NQR_line_MHz": 2.91}, "Ni2": {"Vzz_1e21_V_per_m2": 2.2, "asymmetry": 0.2, "isotope": "61Ni", "quadrupole_coupling_size_MHz": 8.6, "highest_NQR_line_MHz": 4.33}, "Al": {"Vzz_1e21_V_per_m2": -2.62, "asymmetry": 0.83, "Vzz_axis": "along c", "isotope": "27Al", "quadrupole_coupling_size_MHz": 9.29, "highest_NQR_line_MHz": 2.53}}}, "structure": {"cell": {"a": 8.884, "c": 3.881}, "sites": [["Y", "1a", 0, 0, 0], ["Y", "2d", "1/3", "2/3", 0.5], ["Ni", "3f", 0.5, 0, 0], ["Ni", "6l", 0.1795, 0.359, 0], ["Al", "6k", 0.3168, 0, 0.5]], "relaxed_in": "r²SCAN", "starting_structure": "a guess, made by putting other elements into another crystal's structure, and relaxing or resizing it with learned potentials"}, "ground_state": {"method": "r²SCAN", "program": "our DFT code", "energy_above_hull_meV_per_atom": 0, "magnetic_order": "none"}, "notes_on_the_results": {"notes": ["By Löwdin's projections, Al's p orbital along the axis of Vzz holds 0.94 electrons, and the two across it 0.80 each on average. These counts move charge from anions to cations, so they compare only between sites with like neighbours, and to about 0.03 electron. In our tests an imbalance of under 0.2 electron followed the gradient poorly.", "The gradient at Ni1 and Ni2 is less sure than the known error says. In our repeats of gradients over 0.3 × 10²¹ V/m² that passed our other checks, our DFT code's and VASP's sizes differed by over a quarter at 17 of 48 sites of Ni and 12 of 44 of Ir, against 4% of all others.", "At Y1, Y2, Ni1 and Ni2, a coarser mesh of k-points may change the gradient by up to a quarter, or by 0.04 × 10²¹ V/m² where it is small.", "Where the asymmetry is near 1, Vzz's sign and axis say little."]}, "run_times": {"this_property": ["Our DFT code, r²SCAN single point with electric field gradients, 2 runs (18 atoms): 10 s (784 k-points) and 22 s (468 k-points) on 16 vCPUs.", "Our DFT code, r²SCAN single point (18 atoms, 468 k-points): 23 s on 16 vCPUs (Intel Xeon).", "Together these used 15 vCPU-minutes."]}}